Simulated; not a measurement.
{"formula": "Pr3Ga3Ge2O10S3", "space_group": "P-62c", "property": "the gap and the moments in HISS, a hybrid with two range separations", "method": {"name": "a middle-range hybrid, starting from the crystal as relaxed in r²SCAN", "program": "dft", "run_in": "HISS", "in_general": "HISS has exact exchange only at middle range (Lucero et al., 2012). Spin–orbit coupling and zero-point motion are left out. Allowing for those, in our tests it usually beat HSE06 in main-group semiconductors above 1.5 eV (tetrahedral ones mostly within 0.3), copper and silver halides, and wide-gap ionic crystals, though there it stays too narrow. Narrower gaps were too wide, and transition-metal oxides' by up to 3 eV. The DFT code gives the levels and the moments, and our own scripts find the band edges among them.", "caveats": ["The 4f electrons of Pr are held in the core, so these bands lack their levels, some of which may really lie inside a gap.", "The authors of HISS fitted its three parameters partly to the band gaps of a small set of solids, and this crystal may have been among them.", "The starting structure is from Yan et al., Dalton Transactions, 2025, doi:10.1039/d5dt01100k, with one misprinted coordinate corrected.", "Our PAW files hold the 4f electrons of Pr in the core, as those of a trivalent ion, so its 4f moments and levels are left out unless a method treats that shell by name."]}, "notes": ["The DFT code calculated the crystal as relaxed in r²SCAN, with no atom moved, in HISS, which has exact exchange only at middle range, on PBE: at most 36%, where two electrons are 0.8 Å apart, and none where they meet or are far apart.", "The 4f electrons of Pr are held in the core, so these bands lack their levels, some of which may really lie inside a gap."], "structure": {"cell": {"a": 10.102, "c": 7.416}, "sites": [["Pr", "6h", 0.0299, 0.3851, 0.25], ["Ga", "6g", 0.8103, 0, 0], ["Ge", "4f", "1/3", "2/3", 0.008], ["O", "2c", "1/3", "2/3", 0.25], ["O", "6g", 0.177, 0, 0], ["O", "12i", 0.1599, 0.5043, 0.536], ["S", "6h", 0.0183, 0.6925, 0.25]], "relaxed_in": "r²SCAN", "starting_structure": "a measured one, from a paper's table"}, "values": {"band_gap_by_HISS_in_eV": 5.27, "excess_of_the_least_direct_gap_over_the_band_gap_by_HISS_in_eV": null}, "notes_on_the_results": {"notes": ["Band gap (HISS): 5.27 eV. Whether it is direct is left open, since the calculated cell is nearly 2 copies of a smaller one, whose bands it folds together. r²SCAN's own gap is 3.73 eV."]}, "run_times": {"this_calculation": ["HISS single point with band energies (42 atoms, 12 k-points, bands at 4 k-points): 7.4 min on 16 vCPUs (AMD EPYC)."]}}